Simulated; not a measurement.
{"formula": "Na2PrSmSe4", "space_group": "P2/m", "property": "band gap", "method": {"name": "HSE06, without phonons or spin–orbit coupling", "program": "our DFT code", "known_error": "In our tests on six semiconductors with 4f electrons in the core, HSE06's gap was narrower than the measured one, mostly an edge of absorption, by 0.35 eV on average and by up to 0.6."}, "notes": ["Real 4f levels can lie within the gap, and absorb light below it.", "Coordinates of k are in the reciprocal axes of the conventional cell.", "The remaining notes are on the crystal's structure and ground state.", "Pr and Sm are calculated as trivalent, with their 4f electrons held in the core, so those moments and levels are left out. Their PAW files are pslibrary's, regenerated with an added f projector that was set by agreement with VASP.", "Sm's empty 4f level may really lie below the conduction band, and narrow the gap."], "values": {"band_gap_eV": 2.51, "gap_type": "indirect, but nearly direct", "valence_top_at": "Γ", "conduction_bottom_at": "zone-boundary point k = (0.5, 0.5, −0.5)", "least_direct_gap_eV": 2.52, "least_direct_gap_at": "Γ"}, "structure": {"cell": {"a": 7.339, "b": 4.236, "c": 7.301, "beta": 109.57}, "sites": [["Na", "1a", 0, 0, 0], ["Na", "1e", 0.5, 0.5, 0], ["Pr", "1f", 0, 0.5, 0.5], ["Sm", "1g", 0.5, 0, 0.5], ["Se", "2m", 0.2518, 0, 0.7411], ["Se", "2n", 0.2584, 0.5, 0.2615]], "relaxed_in": "r²SCAN+rVV10", "starting_structure": "a calculated one from the Alexandria database"}, "ground_state": {"method": "r²SCAN+rVV10", "program": "our DFT code", "energy_above_hull_meV_per_atom": 2, "band_gap_eV": 2.06, "magnetic_order_without_4f_moments": "none"}, "run_times": {"this_property": ["Our DFT code, HSE06 single point with band energies (8 atoms, 48 k-points, bands at 5 k-points): 1.8 min on 16 vCPUs (Intel Xeon)."]}}